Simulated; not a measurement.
{"formula": "AgZrTiS4", "space_group": "Imm2", "property": "orbital make-up of the electronic states", "method": {"name": "r²SCAN, with Löwdin's projections of the states", "program": "our DFT code", "known_error": "In our tests on 61 crystals, our DFT code and VASP agreed within 0.05 eV on a centre and 1 point on a share nine times in ten, but another choice of orbitals often changes a share by 10 to 60% of itself, and typically moves a centre by 0.1 eV, or by 0.3 for an early metal's d and 0.7 for a metal's p."}, "notes": ["Our DFT code projects the states on free atoms' orbitals, made orthogonal by Löwdin's method, and our own script averages over energy, so counts and shares are approximate.", "A shell's centre is the mean energy of the middle 80% of its filled states, over all its element's atoms, and its marks are the means around their 10% and 90% points. Its count includes its share of the bonds, so a formally empty shell has one too.", "Energies are from the Fermi level, and states are counted down to −12 eV, or −17 for Zr 4d, Ti 3d and S 3p. A shell may have gaps between its marks, so its centre is a mean and needn't be a level. Weight in a distant band can pull a mark far out, and the centre too.", "Densities of states are of both spins, and are converged to about 5%, except beside narrow peaks and in dips. Those at the Fermi level are averaged over about 0.1 eV, so beside a steep edge they take in its tail.", "The rest of the states lies in shells that aren't named, such as most elements' outer s, or in no orbital, as between the atoms. Most metals' empty p shells aren't projected on, so their neighbours' counts and shares take in part of that weight.", "The remaining notes are on the crystal's structure and ground state.", "Without a U, r²SCAN can turn an insulating sulfide or selenide with moments into a metal, as r²SCAN did GaV₄S₈ in our tests, though most such metals had no gap in HSE06 either.", "r²SCAN can give a metal moments that are too large, or that the real one lacks, and can choose the wrong order."], "caution": "The crystal's structure or ground state is in some doubt; see the notes after the results.", "structure": {"cell": {"a": 7.333, "b": 7.622, "c": 10.451}, "sites": [["Ag", "2a", 0, 0, 0], ["Ag", "2b", 0, 0.5, 0.2794], ["Zr", "4d", 0, 0.2488, 0.6239], ["Ti", "4c", 0.2686, 0, 0.3829], ["S", "4c", 0.2399, 0, 0.6204], ["S", "4c", 0.2668, 0, 0.144], ["S", "4d", 0, 0.2115, 0.3838], ["S", "4d", 0, 0.2712, 0.8731]], "relaxed_in": "r²SCAN", "starting_structure": "a calculated one from the Alexandria database"}, "values": {"filled_shells": {"Ag 4d": {"electrons_per_atom": 9.7, "centre_eV": -4.39, "lower_mark_eV": -5.7, "upper_mark_eV": -2.4}, "Zr 4d": {"electrons_per_atom": 2.6, "centre_eV": null, "lower_mark_eV": null, "upper_mark_eV": -1.7}, "Ti 3d": {"electrons_per_atom": 2.6, "centre_eV": -3.08, "lower_mark_eV": null, "upper_mark_eV": -0.2}, "S 3p": {"electrons_per_atom": 4.7, "centre_eV": -4.07, "lower_mark_eV": -5.9, "upper_mark_eV": -2.1}}, "states_at_the_fermi_level_per_eV_per_atom": 0.31, "mean_states_per_eV_per_atom_in_ranges_from_the_fermi_level": {"−1.5 to 0 eV": 0.14, "−0.3 to 0 eV": 0.26, "0 to 0.3 eV": 0.4, "0 to 1.5 eV": 0.69}, "shares_at_the_fermi_level_percent": {"Ti 3d": 58, "Zr 4d": 24, "S 3p": 10, "Ag 4d": 1, "the rest": 7}, "states_at_the_fermi_level_per_eV_per_atom_of_its_element": {"Ag 4d": 0.021, "Zr 4d": 0.52, "Ti 3d": 1.28, "S 3p": 0.056}}, "ground_state": {"method": "r²SCAN", "program": "our DFT code", "energy_above_hull_meV_per_atom": 30, "magnetic_order": "ferromagnetic", "kind_of_order_is_decided_in_this_method": false}, "notes_on_the_results": {"notes": ["Part of Zr 4d lies far down, among the s bands, which pull its lower mark down to −11.3 eV, and can pull its centre too, which comes out at −4.63 eV, so neither is given as a value.", "Part of Ti 3d lies far down, among the s bands, which pull its lower mark down to −7.7 eV, so that isn't given as a value.", "Within 1.5 eV of the Fermi level the density of states, per eV and atom and averaged over about 0.1 eV, is highest (1.04) at +1.30 eV. Unaveraged, it is under 0.002, as in a gap or a very light band, from about −1.08 to −0.83 eV.", "The remaining notes are on the crystal's structure and ground state.", "The crystal's relaxation began in space group Imma with 14 atoms in the primitive cell, and didn't keep that symmetry.", "The magnetic order is undecided, since the lowest states are too close to rank with confidence."]}, "run_times": {"this_property": ["Our DFT code, r²SCAN single point with density of states (28 atoms, 100 k-points, 567-point k-mesh for the density of states, spin-polarised): 20 min on 16 vCPUs (AMD EPYC)."]}}